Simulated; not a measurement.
{"formula": "SrCa2SbN", "space_group": "P4/mmm", "property": "Seebeck coefficient against doping and temperature", "of": {"carriers": "electrons"}, "method": {"name": "Boltzmann equation at a constant relaxation time, on r²SCAN's bands with spin–orbit coupling", "program": "The DFT code and BoltzTraP2 26.3.1", "known_error": "In our tests on 18 doped crystals with gaps under 1 eV in r²SCAN, it missed 76 measured coefficients by 24 μV/K in the median, and nine in ten by under 100."}, "notes": ["BoltzTraP2 interpolated the bands from 135 k-points that symmetry leaves distinct, and misses further points near the edges by about 1 meV.", "Each mass is that of one parabolic band with as many electrons and the same conductivity or Seebeck coefficient. Those are of the electrons alone, and count the undoped crystal's own among them.", "The values without an axis are for grains of all orientations side by side.", "While one sign of carrier conducts, the coefficient depends on how the relaxation time changes with energy, and not on its length. The second set of values has scattering in proportion to the density of states, which in doped crystals missed measurements by more, nearly always falling short, and sometimes had the wrong sign.", "The highest power factor is sought among the dopings of 10¹⁷ to 10²¹ per cm³ that give the coefficient the carriers' own sign, and leave the Fermi level within 0.5 eV of the gap.", "Doping only moves the Fermi level in the static crystal's bands, which is crude at 10²¹ per cm³. Phonon drag and polarons are left out, and whether the crystal can be so doped or so heated isn't calculated."], "caution": "Some of these results are doubtful; see the notes after them.", "values": {"net_doping_per_cm3": [1e+18, 1e+19, 1e+20, 1e+21], "seebeck_coefficient_microvolt_per_K": {"300 K": [-401, -212, -71, null], "600 K": [-477, -302, -132, null], "900 K": [-182, -340, -179, -62]}, "seebeck_coefficient_with_scattering_by_density_of_states_microvolt_per_K": {"300 K": [-338, -157, -37, null], "600 K": [-401, -241, -80, null], "900 K": [-81, -269, -118, -22]}, "seebeck_coefficient_by_axis_microvolt_per_K": {"a": {"300 K": [-414, -221, -75, null], "600 K": [-486, -310, -137, null], "900 K": [-191, -348, -184, -65]}, "c": {"300 K": [-389, -202, -67, null], "600 K": [-466, -293, -125, null], "900 K": [-171, -331, -171, -58]}}, "conductivity_over_relaxation_time_1e18_per_ohm_m_s": {"300 K": [0.11, 1.0, 8.5, null], "600 K": [0.094, 0.9, 8.0, null], "900 K": [0.25, 0.84, 7.4, 53]}, "conductivity_over_relaxation_time_by_axis_1e18_per_ohm_m_s": {"a": {"300 K": [0.077, 0.77, 7.0, null], "600 K": [0.074, 0.72, 6.6, null], "900 K": [0.2, 0.69, 6.3, 48]}, "c": {"300 K": [0.16, 1.5, 12, null], "600 K": [0.13, 1.3, 11, null], "900 K": [0.34, 1.1, 9.7, 63]}}, "undoped_seebeck_coefficient_microvolt_per_K": {"300 K": -38, "600 K": -55, "900 K": -59}, "undoped_seebeck_coefficient_with_scattering_by_density_of_states_microvolt_per_K": {"300 K": 351, "600 K": 109, "900 K": 24}, "undoped_seebeck_coefficient_by_axis_microvolt_per_K": {"a": {"300 K": -118, "600 K": -76, "900 K": -66}, "c": {"300 K": 26, "600 K": -34, "900 K": -50}}, "undoped_conductivity_over_relaxation_time_1e18_per_ohm_m_s": {"300 K": 5.3e-05, "600 K": 0.023, "900 K": 0.23}, "undoped_conductivity_over_relaxation_time_by_axis_1e18_per_ohm_m_s": {"a": {"300 K": 3.5e-05, "600 K": 0.017, "900 K": 0.18}, "c": {"300 K": 8.7e-05, "600 K": 0.034, "900 K": 0.32}}, "undoped_carriers_of_each_sign_per_cm3": {"300 K": 250000000000000.0, "600 K": 1.3e+17, "900 K": 1.5e+18}, "fermi_level_above_the_conduction_band_bottom_eV": {"300 K": [-0.05, 0.02, 0.14, null], "600 K": [-0.17, -0.04, 0.12, null], "900 K": [-0.25, -0.13, 0.09, 0.5]}, "conductivity_mass_in_electron_masses": {"300 K": [0.27, 0.27, 0.33, null], "600 K": [0.31, 0.31, 0.35, null], "900 K": [0.35, 0.35, 0.38, 0.53]}, "seebeck_mass_in_electron_masses": {"300 K": [0.49, 0.49, 0.53, null], "600 K": [0.52, 0.52, 0.55, null], "900 K": [0.55, 0.55, 0.57, 0.7]}, "highest_power_factor_over_relaxation_time_1e10_W_per_m_K2_s": {"300 K": 5.2, "600 K": 14, "900 K": 25}, "doping_at_that_power_factor_per_cm3": {"300 K": 3e+19, "600 K": 9e+19, "900 K": 2e+20}, "seebeck_coefficient_at_that_power_factor_microvolt_per_K": {"300 K": -138, "600 K": -139, "900 K": -132}, "gap_of_these_bands_eV": 0.52}, "structure": {"cell": {"a": 4.885, "c": 5.142}, "sites": [["Sr", "1a", 0, 0, 0], ["Ca", "2e", 0, 0.5, 0.5], ["Sb", "1c", 0.5, 0.5, 0], ["N", "1b", 0, 0, 0.5]], "relaxed_in": "r²SCAN", "starting_structure": "a calculated one from the Alexandria database"}, "ground_state": {"method": "r²SCAN", "program": "dft", "energy_above_hull_meV_per_atom": 21, "magnetic_order": "none"}, "notes_on_the_results": {"notes": ["The undoped crystal's own electrons and holes change the coefficient by 10 μV/K or more up to 10¹⁸ per cm³ at 600 K and up to 10¹⁹ at 900 K, and the second set's often at heavier doping and lower temperature too. Those values hang on the gap, and on giving electrons and holes the same relaxation time. r²SCAN usually makes a gap too narrow. HSE06 gives these bands a gap of 0.87 eV.", "The bands have a gap of 0.52 eV, against a gap of 0.56 eV without spin–orbit coupling.", "Within 0.3 eV of their bottom, the conduction bands have minima at Γ (one valley, shared by 2 bands).", "The undoped values hang on the gap, and the coefficient above all on the assumption that electrons and holes have the same relaxation time. At 300, 600 and 900 K the two sets disagree even in its sign, so the bands alone don't settle it. At 300 K they hold only for a perfect crystal, since a real one's defects can outnumber so few carriers.", "A null Seebeck coefficient at one doping is where the Fermi level would lie over 0.5 eV beyond the gap, which wasn't calculated.", "The remaining notes are on the crystal's structure and ground state.", "Without spin–orbit coupling, a narrow gap in r²SCAN of a compound of Sb, Te, Hg or Tl can be too wide as well as too narrow."]}, "run_times": {"this_property": ["r²SCAN+SOC single point with band energies, 2 runs (5 atoms, 150 k-points): 6 s (bands at 45 k-points) and 6 s (bands at 43 k-points) on 16 vCPUs (Intel Xeon).", "r²SCAN+SOC single point with band energies, 2 runs (5 atoms, 150 k-points): 16 s (bands at 35 k-points) and 17 s (bands at 32 k-points) on 4 vCPUs (Intel Xeon).", "BoltzTraP2, band interpolation and Boltzmann transport (5 atoms, 7 bands, 135 irreducible k-points): 8 s on 4 vCPUs (Intel Xeon).", "BoltzTraP2, band interpolation and search for valleys (5 atoms, 7 bands, 135 irreducible k-points): 8 s on 4 vCPUs (Intel Xeon).", "Together these used 6.5 vCPU-minutes."]}}